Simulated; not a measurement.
{"formula": "C10H11F3O2S", "space_group": "P2_1", "property": "spin–orbit splittings at the band edges", "method": {"name": "r²SCAN with spin–orbit coupling", "program": "dft", "known_error": "In our tests on 11 semiconductors with no atom heavier than tellurium, r²SCAN's split-off energies were typically 5% under the measured ones (in Carrier and Wei, arXiv:cond-mat/0403409), while its gaps are usually too narrow, and its spin splittings have had only one test against measurement (Sakano et al., arXiv:1205.3005)."}, "notes": ["The bands, and so the gap, were made self-consistent with spin–orbit coupling, with no atom moved.", "Coordinates of k are in the reciprocal axes of the conventional cell.", "The remaining notes are on the crystal's structure and ground state.", "In a crystal of molecules, the gap in r²SCAN+rVV10 was typically 35 to 45% narrower than by G₀W₀ in our tests."], "structure": {"cell": {"a": 6.172, "b": 8.859, "c": 9.7, "beta": 102.22}, "sites": [["C", "2a", 0.0076, 0, 0.2113], ["C", "2a", 0.1137, 0.9083, 0.3413], ["C", "2a", 0.2503, 0.9765, 0.8048], ["C", "2a", 0.2694, 0.8842, 0.6925], ["C", "2a", 0.3557, 0.4753, 0.2912], ["C", "2a", 0.3767, 0.5645, 0.177], ["C", "2a", 0.3627, 0.8984, 0.3538], ["C", "2a", 0.3992, 0.1709, 0.9893], ["C", "2a", 0.4252, 0.0692, 0.8707], ["C", "2a", 0.4659, 0.8876, 0.6434], ["H", "2a", 0.1038, 0.2596, 0.6274], ["H", "2a", 0.0753, 0.9689, 0.432], ["H", "2a", 0.0973, 0.977, 0.8426], ["H", "2a", 0.1326, 0.812, 0.6433], ["H", "2a", 0.2048, 0.4755, 0.3312], ["H", "2a", 0.2375, 0.6339, 0.126], ["H", "2a", 0.2356, 0.2233, 0.968], ["H", "2a", 0.4019, 0.8453, 0.2604], ["H", "2a", 0.4162, 0.1081, 0.0879], ["H", "2a", 0.4466, 0.0071, 0.3731], ["H", "2a", 0.4752, 0.7596, -0.0073], ["O", "2a", 0.0239, 0.7624, 0.327], ["O", "2a", 0.2667, 0.2725, 0.5082], ["S", "2a", 0.4911, 0.7723, 0.497], ["F", "2a", 0.0444, 0.9375, 0.0916], ["F", "2a", 0.0839, 0.1424, 0.2166], ["F", "2a", 0.2136, 0.5071, 0.8013]], "relaxed_in": "r²SCAN+rVV10", "starting_structure": "a measured one from the Crystallography Open Database"}, "values": {"r²SCAN_gap_without_the_coupling_eV": 3.79, "r²SCAN_gap_with_the_coupling_eV": 3.79, "valence_top_at": "zone-boundary point k = (0.5, 0, 0)", "conduction_bottom_at": "zone-boundary point k = (0.5, 0, 0)", "valence_spin_splitting_meV": 0, "valence_spin_splitting_coefficient_α_eV_Å": "under 0.05", "conduction_spin_splitting_meV": 0, "conduction_spin_splitting_coefficient_α_eV_Å": "under 0.05"}, "ground_state": {"method": "r²SCAN+rVV10", "program": "dft", "energy_above_hull_meV_per_atom": 233, "magnetic_order": "none"}, "notes_on_the_results": {"notes": ["Without the coupling, neither edge is a threefold level that lies clear of the other bands, so no split-off energy is given.", "Spins at the valence edge: the band's two branches lie within 1 meV of each other. Near the zone-boundary point k = (0.5, 0, 0) they have no splitting that is linear in k, or one with a coefficient under 0.05 eV Å.", "Spins at the conduction edge: the band's two branches lie within 1 meV of each other. Near the zone-boundary point k = (0.5, 0, 0) they have no splitting that is linear in k, or one with a coefficient under 0.05 eV Å.", "The remaining notes are on the crystal's structure and ground state.", "Its volume ends 8% smaller than in the measured structure from which it began. The calculation leaves out thermal and zero-point expansion."]}, "run_times": {"this_property": ["r²SCAN single point, 2 runs (54 atoms): 7 s (24 k-points) and 11 s (72 k-points) on 16 vCPUs (AMD EPYC).", "r²SCAN single point with band energies, 3 runs (54 atoms, 24 k-points): from 18 s (bands at 25 k-points) to 39 s (bands at 10 k-points) on 16 vCPUs, summing to 95 s.", "r²SCAN+SOC single point with band energies (54 atoms, 24 k-points, with a search for the band edges over many further k-points): 1.8 min on 16 vCPUs (AMD EPYC).", "Together these used 58 vCPU-minutes."]}}